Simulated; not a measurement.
{"formula": "Ba3Bi2(PO4)4", "space_group": "C2/c", "property": "surface energy and band edges", "of": {"face": "(1 0 0)", "termination": "half a plane of Ba, with O at 1.25 Å beneath it as cut"}, "method": {"name": "r²SCAN on a slab, with HSE06 for the band edges that are marked so", "program": "dft", "known_error": "In our tests on ten faces, ionisation energies were on average 0.4 eV off in HSE06 and 0.8 in r²SCAN, and up to 1.1 and 1.7 too low (MgO), and seven faces' affinities 0.3 and 0.4 eV off on average, and up to 0.9 and 1.2; the surface energy is untested."}, "notes": ["The cut leaves half of one plane on each side, and a face that ends in a whole plane can have very different values.", "The cut breaks 10.4 Ba–O (2.71 to 2.86 Å) bonds per nm², for the two new faces together.", "The slab is bare and stoichiometric. A learned potential (PET-OMat) chose its cut and starting positions, from which r²SCAN relaxed it, with its middle held. A reconstruction may have been missed.", "The remaining notes are on the crystal's structure and ground state.", "With spin–orbit coupling a gap in r²SCAN is usually too narrow, so it needn't be nearer the real one than the gap without."], "caution": "The crystal's structure or ground state is in some doubt; see the notes after the results.", "structure": {"cell": {"a": 20.474, "b": 8.804, "c": 8.739, "beta": 109.99}, "sites": [["Ba", "4e", 0, 0.0548, 0.25], ["Ba", "8f", 0.2166, 0.0622, 0.7744], ["Bi", "8f", 0.0812, 0.4418, 0.6843], ["P", "8f", 0.1112, 0.2127, 0.9876], ["P", "8f", 0.1447, 0.3061, 0.4508], ["O", "8f", 0.0651, 0.319, 0.4031], ["O", "8f", 0.0737, 0.0889, 0.0467], ["O", "8f", 0.0795, 0.3736, -0.0034], ["O", "8f", 0.0949, 0.1934, 0.7987], ["O", "8f", 0.1695, 0.4263, 0.3517], ["O", "8f", 0.1733, 0.358, 0.6347], ["O", "8f", 0.1708, 0.1485, 0.4386], ["O", "8f", 0.1896, 0.2079, 0.0731]], "relaxed_in": "r²SCAN", "starting_structure": "a measured one from the Crystallography Open Database", "slab": {"atoms": 150, "thickness_A": 28.9, "surface_cell": {"a": 8.74, "b": 8.8, "gamma": 90.0}}}, "values": {"surface_energy_J_per_m2": 0.51, "ionisation_energy_eV": 4.92, "electron_affinity_eV": 0.37, "ionisation_energy_hse06_eV": 5.67, "electron_affinity_hse06_eV": 0.13, "tensile_surface_stress_averaged_over_directions_N_per_m": -0.3, "outer_atoms_move_out_from_slab_middle_A": {"Ba": -0.47}}, "ground_state": {"method": "r²SCAN", "program": "dft", "energy_above_hull_meV_per_atom": 0, "magnetic_order": "none"}, "notes_on_the_results": {"notes": ["The values leave out spin–orbit coupling, which takes the crystal's gap from 4.54 to 3.76 eV, and can move both band edges.", "Another cut of this face gives 0.53 J/m².", "The remaining notes are on the crystal's structure and ground state.", "The ground state's band edges weren't searched for again with spin–orbit coupling, so its gap with that may be too wide.", "Without spin–orbit coupling, a wide gap in r²SCAN of an oxide of Bi is typically within about 10% of the measured edge of absorption."]}, "run_times": {"this_property": ["The learned potential PET-OMat, first guess at the structure, which DFT may not use (50 atoms): 12 s on 4 vCPUs (AMD EPYC).", "The learned potential PET-OMat, screening and relaxations of candidate slabs, 4 runs: from 4.5 min (at most 128 atoms, 1 face) to 19 min (at most 200 atoms, 6 faces) on 16 vCPUs (AMD EPYC), summing to 41 min.", "r²SCAN relaxation in a fixed cell, 10 runs (4 k-points, cell with vacuum): from 48 s (100 atoms, 8 steps) to 3.4 min (150 atoms, 17 steps) on 16 vCPUs (AMD EPYC), summing to 16 min.", "r²SCAN single point, 17 runs: from 12 s (50 atoms, 18 k-points) to 1.9 min (150 atoms, 6 k-points, cell with vacuum) on 16 vCPUs (AMD EPYC), summing to 14 min.", "r²SCAN single point with band energies, 6 runs: from 11 s (50 atoms, 12 k-points, bands at 1 k-point) to 3.8 min (150 atoms, 6 k-points, bands at 17 k-points, cell with vacuum) on 16 vCPUs (AMD EPYC), summing to 18 min.", "r²SCAN single point with band energies (50 atoms, 9 k-points, bands at 1 k-point): 26 s on 4 vCPUs (AMD EPYC).", "HSE06 single point with band energies (50 atoms, 9 k-points, bands at 2 k-points): 29 s on 16 vCPUs (AMD EPYC).", "HSE06 single point, 4 runs (100 atoms, 4 k-points, cell with vacuum): 2.0 to 3.5 min each on 16 vCPUs (AMD EPYC), summing to 12 min.", "Together these used 27 vCPU-hours.", "These runs were for 5 cuts of its faces together."]}}